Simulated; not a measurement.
{"formula": "MgAu2Al2", "space_group": "Pmmn", "property": "Mössbauer parameters", "of": {"nucleus": "197Au"}, "method": {"name": "r²SCAN", "program": "dft", "known_error": "Those of linear gold(I) were 11 to 38% too small, and those of square-planar gold(III) up to 1.9 mm/s off, most of all where the measured one is near zero."}, "notes": ["Spin–orbit coupling is left out, which can move the gradients at and beside Au. In our tests it moved some heavy elements' by next to nothing, and Bi's in Bi₂Se₃ by over half.", "Where the asymmetry is near 1, the signs and Vzz's axis say little.", "The line was fitted to shifts from −1.47 to +2.45 mm/s, so one outside that range may be further off."], "structure": {"origin_choice": 2, "cell": {"a": 4.402, "b": 4.446, "c": 9.202}, "sites": [["Mg", "2a", 0.25, 0.25, 0.1841], ["Au", "2b", 0.25, 0.75, 0.3482], ["Au", "2b", 0.25, 0.75, 0.9881], ["Al", "2a", 0.25, 0.25, 0.5073], ["Al", "2a", 0.25, 0.25, 0.8221]], "relaxed_in": "r²SCAN", "starting_structure": "a calculated one from the Alexandria database"}, "values": {"sites": {"Au1": {"isomer_shift_mm_per_s": null, "quadrupole_splitting_mm_per_s": -1.43, "Vzz_1e21_V_per_m2": -11.9, "asymmetry": 0.93, "Vzz_axis": "along a"}, "Au2": {"isomer_shift_mm_per_s": null, "quadrupole_splitting_mm_per_s": 0.34, "Vzz_1e21_V_per_m2": 3.1, "asymmetry": 0.39, "Vzz_axis": "along a"}}}, "ground_state": {"method": "r²SCAN", "program": "dft", "energy_above_hull_meV_per_atom": 40, "magnetic_order": "none"}, "notes_on_the_results": {"notes": ["The parameters are for atoms at rest. Velocities are for the γ ray of 77.3 keV. The splitting has the sign of eQVzz, for the ground level's tabulated quadrupole moment Q of +547 mb (Stone, IAEA, INDC(NDS)-0833, 2021). A site's number counts its element's sites in the structure's order.", "At Au1 the isomer shift comes out as +5.53 mm/s.", "At Au2 the isomer shift comes out as +3.98 mm/s.", "By Löwdin's projections in the DFT code, Au1's d orbitals hold 9.59 electrons, and dxy + dx²−y² − (dxz + dyz)/2 − dz² is +0.06, with z along the axis of Vzz; Au2's d orbitals hold 9.70 electrons, and dxy + dx²−y² − (dxz + dyz)/2 − dz² is −0.01, with z along the axis of Vzz. These counts move charge from anions to cations, so they compare only between sites with like neighbours, and to about 0.03 electron. A positive imbalance makes Vzz more positive, but uneven p orbitals, which aren't counted, often outweigh it.", "The isomer shift is against a source in Pt, from the density at the nucleus by a straight line that is fitted to the measured shifts of 12 sites. It misses those by nearly a fifth of their range, so the shift isn't given as a value."]}, "run_times": {"this_property": ["r²SCAN single point with electric field gradients (10 atoms, 2,250 k-points): 4.2 min on 4 vCPUs (Intel Xeon).", "r²SCAN single point with electric field gradients on a coarser k-mesh as a check (10 atoms, 1,000 k-points): 99 s on 4 vCPUs (Intel Xeon).", "r²SCAN single point (10 atoms, 486 k-points): 30 s on 4 vCPUs (AMD EPYC).", "Together these used 25 vCPU-minutes."]}}